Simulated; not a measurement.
{"formula": "C14H14CdN2O5", "space_group": "P-1", "property": "spin–orbit splittings at the band edges", "method": {"name": "r²SCAN with spin–orbit coupling", "program": "dft", "known_error": "In our tests on 11 semiconductors with no atom heavier than tellurium, r²SCAN's split-off energies were typically 5% under the measured ones (in Carrier and Wei, arXiv:cond-mat/0403409), while its gaps are usually too narrow, and its spin splittings have had only one test against measurement (Sakano et al., arXiv:1205.3005)."}, "notes": ["The bands, and so the gap, were made self-consistent with spin–orbit coupling, with no atom moved.", "The crystal has an inversion, which with time reversal keeps every level twofold, so no band's spins are split.", "Coordinates of k are in the reciprocal axes of the conventional cell.", "The remaining notes are on the crystal's structure and ground state.", "The gap in r²SCAN+rVV10 is typically 20 to 30% too narrow, by our tests."], "values": {"r²SCAN_gap_without_the_coupling_eV": 3.55, "r²SCAN_gap_with_the_coupling_eV": 3.55, "valence_top_at": "zone-boundary point k = (0, 0.5, −0.5)", "conduction_bottom_at": "zone-boundary point k = (0, 0.5, −0.5)", "valence_spin_splitting_meV": 0, "valence_spin_splitting_coefficient_α_eV_Å": 0, "conduction_spin_splitting_meV": 0, "conduction_spin_splitting_coefficient_α_eV_Å": 0}, "structure": {"cell": {"a": 7.168, "b": 8.075, "c": 12.643, "alpha": 111.23, "beta": 91.48, "gamma": 96.65}, "sites": [["N", "2i", 0.1544, 0.2989, 0.1402], ["N", "2i", 0.2824, 0.6648, 0.3842], ["H", "2i", 0.0506, 0.1819, 0.2515], ["H", "2i", 0.0969, 0.561, 0.4724], ["H", "2i", 0.1177, 0.2122, 0.5495], ["H", "2i", 0.167, 0.0092, 0.4483], ["H", "2i", 0.218, 0.5787, 0.9511], ["H", "2i", 0.212, 0.0561, 0.5962], ["H", "2i", 0.2663, 0.3936, 0.0212], ["H", "2i", 0.255, 0.0934, 0.801], ["H", "2i", 0.3154, 0.5614, 0.8357], ["H", "2i", 0.2939, 0.8412, 0.9577], ["H", "2i", 0.3608, 0.2026, 0.3558], ["H", "2i", 0.4324, -0.0261, 0.8272], ["H", "2i", 0.4714, 0.2124, 0.8722], ["H", "2i", 0.4878, 0.7732, 0.3075], ["Cd", "2i", 0.0497, 0.5712, 0.2337], ["C", "2i", 0.1209, 0.1598, 0.1735], ["C", "2i", 0.1352, 0.8419, 0.1533], ["C", "2i", 0.1717, 0.9924, 0.1111], ["C", "2i", 0.2167, 0.1134, 0.5302], ["C", "2i", 0.2391, 0.2768, 0.044], ["C", "2i", 0.2372, 0.6287, 0.4761], ["C", "2i", 0.2547, 0.9701, 0.0093], ["C", "2i", 0.2885, 0.1135, 0.9731], ["C", "2i", 0.3005, 0.6214, 0.6694], ["C", "2i", 0.3613, 0.6738, 0.5715], ["C", "2i", 0.368, 0.0964, 0.862], ["C", "2i", 0.4094, 0.2018, 0.5249], ["C", "2i", 0.4556, 0.747, 0.3839], ["C", "2i", 0.4602, 0.2394, 0.4294], ["O", "2i", 0.066, 0.8719, 0.2481], ["O", "2i", 0.1329, 0.5427, 0.6575], ["O", "2i", 0.1757, 0.6883, 0.0932], ["O", "2i", 0.2337, 0.4949, 0.8741], ["O", "2i", 0.4163, 0.6564, 0.7527]], "relaxed_in": "r²SCAN+rVV10", "starting_structure": "a measured one from the Crystallography Open Database"}, "ground_state": {"method": "r²SCAN+rVV10", "program": "dft", "energy_above_hull_meV_per_atom": 149, "magnetic_order": "none"}, "notes_on_the_results": {"notes": ["Without the coupling, neither edge is a threefold level that lies clear of the other bands, so no split-off energy is given.", "The remaining notes are on the crystal's structure and ground state.", "Its volume ends 7% smaller than in the measured structure from which it began. The calculation leaves out thermal and zero-point expansion."]}, "run_times": {"this_property": ["r²SCAN single point, 2 runs (72 atoms): 12 s (18 k-points) and 30 s (72 k-points) on 16 vCPUs (AMD EPYC).", "r²SCAN single point with band energies, 3 runs (72 atoms, 18 k-points): from 20 s (bands at 24 k-points) to 42 s (bands at 94 k-points) on 16 vCPUs (AMD EPYC), summing to 85 s.", "r²SCAN+SOC single point with band energies (72 atoms, 18 k-points, with a search for the band edges over many further k-points): 48 s on 16 vCPUs (AMD EPYC).", "Together these used 47 vCPU-minutes."]}}